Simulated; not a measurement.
{"formula": "K2NiVSe4", "space_group": "Fddd", "property": "band gap", "method": {"name": "HSE06, without phonons or spin–orbit coupling", "program": "dft", "known_error": "In our tests on 44 magnetic insulators of 3d metals, HSE06 missed the measured gap, mostly an edge of absorption, by 0.7 eV on average, and was usually too wide."}, "notes": ["HSE06's band edges were sought on its k-mesh, at points where the ground state's bands lie at or near their edges, and where its own levels pointed to a narrower gap. So a place that symmetry doesn't fix is usually taken from those bands, and is only rough.", "HSE06 can open a false gap in a magnetic chalcogenide, pnictide or intermetallic compound of V, Cr, Fe, Co or Ni that is really a metal, or make a real gap far too wide: in one of our tests three times the measured one.", "Coordinates of k are in the reciprocal axes of the conventional cell.", "The remaining notes are on the crystal's structure and ground state.", "r²SCAN's large moments can open a gap in a chalcogenide or pnictide of Fe, Co or Ni that is really a metal, as FeSe is, though a real gap may also be over twice as wide.", "r²SCAN+rVV10 can choose the wrong magnetic order, or give one to a crystal that really has none."], "values": {"band_gap_eV": 1.57, "gap_type": "indirect", "valence_top_at": "zone-boundary point k = (0.5, 0.5, 0.5)", "conduction_bottom_at": "Γ", "least_direct_gap_eV": 1.83, "least_direct_gap_at": "near k = (0.33, 1, 1)", "sizes_of_the_largest_moments_within_atomic_spheres_μB": {"Ni": 0.95, "V": 0.25}}, "structure": {"origin_choice": 2, "cell": {"a": 5.508, "b": 13.255, "c": 23.218}, "sites": [["K", "16g", 0.125, 0.125, 0.3039], ["Ni", "8a", 0.125, 0.125, 0.125], ["V", "8b", 0.125, 0.125, 0.625], ["Se", "32h", 0.1195, 0.273, 0.8194]], "relaxed_in": "r²SCAN+rVV10", "starting_structure": "a calculated one from the Alexandria database"}, "ground_state": {"method": "r²SCAN+rVV10", "program": "dft", "energy_above_hull_meV_per_atom": 5, "band_gap_eV": 0.33, "magnetic_order": "antiferromagnetic"}, "run_times": {"this_property": ["HSE06 single point with band energies (16 atoms, 24 k-points, bands at 2 k-points, spin-polarised): 4.1 min on 16 vCPUs (Intel Xeon)."]}}